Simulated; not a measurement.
{"formula": "C14H9BrOS", "space_group": "P2_1", "property": "orbital make-up of the electronic states", "method": {"name": "r²SCAN+rVV10, with Löwdin's projections of the states", "program": "our DFT code", "known_error": "In our tests on 61 crystals, our DFT code and VASP agreed within 0.05 eV on a centre and 1 point on a share nine times in ten, but another choice of orbitals often changes a share by 10 to 60% of itself, and typically moves a centre by 0.1 eV, or by 0.3 for an early metal's d and 0.7 for a metal's p."}, "notes": ["Our DFT code projects the states on free atoms' orbitals, made orthogonal by Löwdin's method, and our own script averages over energy, so counts and shares are approximate.", "A shell's centre is the mean energy of the middle 80% of its filled states, over all its element's atoms, and its marks are the means around their 10% and 90% points. Its count includes its share of the bonds, so a formally empty shell has one too.", "Energies are from the valence-band top, and states are counted down to −12 eV. A shell may have gaps between its marks, so its centre is a mean and needn't be a level. Weight in a distant band can pull a mark far out, and the centre too.", "The shares of the highest filled and the lowest empty state are means over any states that are degenerate with them. Those within 0.3 eV can differ, since a flatter band nearby can outweigh that state.", "The rest of the states lies in shells that aren't named, such as most elements' outer s, or in no orbital, as between the atoms.", "These states are calculated without spin–orbit coupling, which would split Br 4p.", "The remaining notes are on the crystal's structure and ground state.", "In a crystal of molecules, the gap in r²SCAN+rVV10 was typically 35 to 45% narrower than by G₀W₀ in our tests."], "caution": "Some of these results are doubtful; see the notes after them.", "structure": {"cell": {"a": 5.933, "b": 4.92, "c": 18.597, "beta": 91.83}, "sites": [["C", "2a", 0.0137, 0, 0.3177], ["C", "2a", 0.0303, 0.8043, 0.583], ["C", "2a", 0.0609, 0.2752, 0.8067], ["C", "2a", 0.0996, 0.1159, 0.381], ["C", "2a", 0.1518, 0.7792, 0.9462], ["C", "2a", 0.1538, 0.6099, 0.8867], ["C", "2a", 0.2006, 0.568, 0.7098], ["C", "2a", 0.2419, 0.8731, 0.6114], ["C", "2a", 0.2704, 0.4217, 0.7781], ["C", "2a", 0.3298, 0.758, 0.6744], ["C", "2a", 0.33, 0.6117, 0.839], ["C", "2a", 0.3336, 0.9567, 0.9562], ["C", "2a", 0.4892, 0.4626, 0.0912], ["C", "2a", 0.4895, 0.2868, 0.1501], ["H", "2a", 0.0352, 0.3981, 0.466], ["H", "2a", 0.0148, 0.775, 0.9833], ["H", "2a", 0.0946, 0.0694, 0.8257], ["H", "2a", 0.2661, 0.0641, 0.4023], ["H", "2a", 0.3388, 0.0908, 1.0025], ["H", "2a", 0.3499, 0.285, 0.1864], ["H", "2a", 0.3504, 0.6027, 0.0819], ["H", "2a", 0.4047, 0.2761, 0.7679], ["H", "2a", 0.4962, 0.8143, 0.6951], ["O", "2a", 0.0137, 0.9305, 0.1319], ["S", "2a", 0.1523, 0.7585, 0.2653], ["Br", "2a", 0.4147, 0.136, 0.5623]], "relaxed_in": "r²SCAN+rVV10", "starting_structure": "a measured one from the Crystallography Open Database"}, "values": {"filled_shells": {"C 2p": {"electrons_per_atom": 2.8, "centre_eV": -5.12, "lower_mark_eV": -9.6, "upper_mark_eV": -1.2}, "H 1s": {"electrons_per_atom": 0.7, "centre_eV": -6.1, "lower_mark_eV": -10.1, "upper_mark_eV": -3.3}, "O 2p": {"electrons_per_atom": 4.4, "centre_eV": -4.98, "lower_mark_eV": -9.4, "upper_mark_eV": -1.2}, "S 3p": {"electrons_per_atom": 3.9, "centre_eV": -2.99, "lower_mark_eV": -7.0, "upper_mark_eV": -0.1}, "Br 4p": {"electrons_per_atom": 5.0, "centre_eV": -2.74, "lower_mark_eV": -5.8, "upper_mark_eV": -1.3}}, "shares_within_0.3_eV_of_the_valence_band_top_percent": {"C 2p": 50, "S 3p": 33, "Br 4p": 8, "O 2p": 7, "the rest": 1}, "shares_within_0.3_eV_of_the_conduction_band_bottom_percent": {"C 2p": 85, "H 1s": 4, "S 3p": 1, "Br 4p": 1, "the rest": 9}, "shares_of_the_highest_filled_state_percent": {"C 2p": 49, "S 3p": 38, "Br 4p": 7, "O 2p": 4, "the rest": 2}, "shares_of_the_lowest_empty_state_percent": {"C 2p": 85, "H 1s": 2, "Br 4p": 1, "the rest": 10}}, "ground_state": {"method": "r²SCAN+rVV10", "program": "our DFT code", "energy_above_hull_meV_per_atom": 211, "magnetic_order": "none"}, "notes_on_the_results": {"notes": ["What a shell has below the lowest energy that is counted, as in the 2s bands of N, O and F, is left out, so its count can be short. That limit may run through a band here, so the marks and centres of H 1s may depend on it."]}, "run_times": {"this_property": ["Our DFT code, r²SCAN+rVV10 single point with density of states (52 atoms, 75 k-points, 330-point k-mesh for the density of states): 2.9 min on 16 vCPUs (Intel Xeon)."]}}